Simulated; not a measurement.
{"formula": "Rb6BaBr8", "space_group": "Fm-3m", "property": "orbital make-up of the electronic states", "method": {"name": "r²SCAN+rVV10, with Löwdin's projections of the states", "program": "our DFT code", "known_error": "In our tests on 61 crystals, our DFT code and VASP agreed within 0.05 eV on a centre and 1 point on a share nine times in ten, but another choice of orbitals often changes a share by 10 to 60% of itself, and typically moves a centre by 0.1 eV, or by 0.3 for an early metal's d and 0.7 for a metal's p."}, "notes": ["Our DFT code projects the states on free atoms' orbitals, made orthogonal by Löwdin's method, and our own script averages over energy, so counts and shares are approximate.", "A shell's centre is the mean energy of the middle 80% of its filled states, over all its element's atoms, and its marks are the means around their 10% and 90% points. Its count includes its share of the bonds, so a formally empty shell has one too.", "Energies are from the valence-band top, and states are counted down to −17 eV. A shell may have gaps between its marks, so its centre is a mean and needn't be a level. Weight in a distant band can pull a mark far out, and the centre too.", "The shares of the highest filled and the lowest empty state are means over any states that are degenerate with them. Those within 0.3 eV can differ, since a flatter band nearby can outweigh that state.", "The empty d shell of Ba is projected on for the shares, and not for the counts.", "The d shell of Ba is wide enough to take in part of the neighbours' states, so its weight in the filled states can be too high.", "These states are calculated without spin–orbit coupling, which would split Ba 5p, Br 4p and Rb 4p.", "The remaining notes are on the crystal's structure and ground state.", "The gap of a halide in r²SCAN+rVV10 is typically 25 to 35% too narrow, by our tests."], "caution": "Some of these results are doubtful; see the notes after them.", "structure": {"cell": {"a": 13.718}, "sites": [["Rb", "24d", 0, 0.25, 0.25], ["Ba", "4a", 0, 0, 0], ["Br", "8c", 0.25, 0.25, 0.25], ["Br", "24e", 0.233, 0, 0]], "relaxed_in": "r²SCAN+rVV10", "starting_structure": "a calculated one from the Alexandria database"}, "values": {"filled_shells": {"Rb 4p": {"electrons_per_atom": 6.0, "centre_eV": -8.68, "lower_mark_eV": -8.8, "upper_mark_eV": -8.6}, "Ba 5p": {"electrons_per_atom": 6.0, "centre_eV": -10.51, "lower_mark_eV": -11.2, "upper_mark_eV": -10.5}, "Br 4p": {"electrons_per_atom": 5.8, "centre_eV": -0.39, "lower_mark_eV": -0.8, "upper_mark_eV": -0.1}}, "shares_within_0.3_eV_of_the_valence_band_top_percent": {"Br 4p": 98, "the rest": 2}, "shares_within_0.3_eV_of_the_conduction_band_bottom_percent": {"Br 4p": 2, "the rest": 98}, "shares_of_the_highest_filled_state_percent": {"Br 4p": 99, "the rest": 1}, "shares_of_the_lowest_empty_state_percent": {"the rest": 100}}, "ground_state": {"method": "r²SCAN+rVV10", "program": "our DFT code", "energy_above_hull_meV_per_atom": 37, "magnetic_order": "none"}, "notes_on_the_results": {"notes": ["The highest energy at which Rb 4p holds most of the states is −8.57 eV, and the next band begins 7.50 eV above that. The highest energy at which Ba 5p holds most of the states is −10.47 eV, and the next band begins 1.65 eV above that.", "The rest of the states lies in shells that aren't named, such as most elements' outer s, or in no orbital, as between the atoms. At the conduction-band bottom it is so large that the named shells are a poor description. Most metals' empty p shells aren't projected on, so their neighbours' counts and shares take in part of that weight."]}, "run_times": {"this_property": ["Our DFT code, r²SCAN+rVV10 single point with density of states, 2 runs (15 atoms, 4×4×4 k-mesh, 7×7×7 k-mesh for the density of states): 14 to 33 s each on 16 vCPUs.", "Of these, the runs added for the analysis of the shells (methods run: r²SCAN+rVV10) used 3.7 vCPU-minutes.", "Of these, the runs added for the analysis of the band edges (methods run: r²SCAN+rVV10) used 8.8 vCPU-minutes.", "A calculation may also rest on runs that weren't added for it."]}}